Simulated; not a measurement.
{"formula": "Mg2PdO4", "space_group": "Cmmm", "property": "band gap", "method": {"name": "HSE06, without phonons or spin–orbit coupling, but for the values that name the coupling", "program": "dft", "known_error": "We have no test on such crystals, and in our tests on nine compounds of Pd, Pt or Ir without moments, none an oxide, fluoride or chloride, HSE06 missed the measured gap by 0.3 eV on average, either way."}, "notes": ["If this gap lies between the filled and the empty d levels of Pd, excitations within that shell can absorb light far below it.", "Coordinates of k are in the reciprocal axes of the conventional cell."], "values": {"band_gap_eV": 3.41, "gap_type": "direct", "valence_top_at": "zone-boundary point k = (0, 1, 0)", "conduction_bottom_at": "zone-boundary point k = (0, 1, 0)", "least_direct_gap_eV": 3.41, "band_gap_with_spin_orbit_eV": 3.41}, "structure": {"cell": {"a": 5.951, "b": 8.487, "c": 3.001}, "sites": [["Mg", "4e", 0.25, 0.25, 0], ["Pd", "2c", 0.5, 0, 0.5], ["O", "4g", 0.2777, 0, 0], ["O", "4j", 0, 0.2635, 0.5]], "relaxed_in": "r²SCAN", "starting_structure": "a guess, made by putting other elements into another crystal's structure, and relaxing or resizing it with learned potentials"}, "ground_state": {"method": "r²SCAN", "program": "dft", "energy_above_hull_meV_per_atom": 0, "band_gap_eV": 1.99, "magnetic_order": "none"}, "notes_on_the_results": {"notes": ["Spin–orbit coupling doesn't change the gap in r²SCAN on this structure, and so is taken not to change HSE06's."]}, "run_times": {"this_property": ["HSE06 single point with band energies (7 atoms, 128 k-points, bands at 2 k-points): 14 s on 16 vCPUs (AMD EPYC).", "r²SCAN+SOC single point with band energies (7 atoms, 120 k-points, with a search for the band edges over many further k-points): 8 s on 16 vCPUs (AMD EPYC).", "Together these used 5.9 vCPU-minutes.", "Of these, the runs added for a study of the band edges with spin–orbit coupling (methods run: r²SCAN+SOC) used 2.1 vCPU-minutes.", "A calculation may also rest on runs that weren't added for it."]}}